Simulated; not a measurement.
{"material": "Fm-3m ScSe(100) on P6/mmm LaGa₂(10-12)", "family": "joints between two conductors", "design": {"substrate": "LaGa2", "film": "ScSe", "fit": 1}, "method": "One abrupt interface between two stoichiometric slabs in vacuum, at 0 K, with the film strained to the substrate. Indices are on the axes of each space group's standard setting. Each crystal was relaxed beforehand in r²SCAN+rVV10 in VASP. The learned potential PET-MAD ranked its faces and endings, and with D3 chose the arrangement, and but for magnetic metals and some other magnets set the film's thinning and inner displacements and each slab's far face, which DFT holds as they are. r²SCAN+rVV10 in our DFT code (PAW, 480 eV, dipole correction) relaxed up to 6 Å on each side of the interface, and the same atoms of each slab alone, for up to three pairs of endings. The values are those of the pair with the highest work of separation less the cost of its two cuts, which is the potential's less what the bare slabs gain in DFT.", "check_against_measurements": {"summary": "The works were compared with published values for 30 pairs. The 6 pairs of solid elements, whose values rest on estimated surface energies, were 0.27 J/m² off (root mean square), but the 24 of a metal on a carbide, nitride or boride, mostly measured as liquid drops and then raised by 28% (the median by which the solid metals' calculated surface energies exceed their liquids' measured surface tensions), were 1.3 J/m² too high on average, and their differences hardly beat predicting none (1.15 against 1.26 J/m²). The work functions of 41 faces, nearly all of elements, were 0.31 eV off, and 0.11 eV too low on average. Works between other compounds, and the distance, are unchecked. About a fifth of the library was added after this comparison: most of its magnets, ordered alloys and semimetals, every crystal of over 24 atoms, and those with Pr, Nd or a noble gas.", "properties": {"work of separation": {"bar": "missed, with an error in a change of 1.18 J/m², against a bar of 0.45 and 1.44 for predicting no change", "least_change_taken_as_resolved": "1.45 J/m²"}, "contact potential": {"bar": "missed, with an error in a change of 0.41 eV, against a bar of 0.30 and 0.82 for predicting no change", "least_change_taken_as_resolved": "0.45 eV"}}}, "warnings": ["Nothing tests how far the two crystals would react in time, or whether this interface could be grown. Other faces, endings or oxygen contents can give very different values."], "caution": "Some of these results are doubtful; see the notes after them.", "substrate": {"formula": "LaGa2", "space_group": "P6/mmm", "lattice_lengths_A": [4.283, 4.283, 4.457], "face": "(10-12)", "cells_in_the_ending": 1, "outer_planes_before_relaxing": "Ga, Ga at 0.6 Å, La at 1.3 Å, Ga at 1.9 Å", "on_the_relaxed_bare_face": "each element's outermost atom lies at a depth of 0.0 Å for Ga and 0.8 Å for La", "bare_work_function_eV": 4.11}, "film": {"formula": "ScSe", "space_group": "Fm-3m", "lattice_lengths_A": [5.454, 5.454, 5.454], "face": "(100)", "cells_in_the_ending": 1, "outer_planes_before_relaxing": "ScSe, ScSe at 2.7 Å", "on_the_relaxed_bare_face": "each element's outermost atom lies at a depth of 0.0 Å for Se and 0.5 Å for Sc", "note": "The lattice lengths are the unstrained crystal's, and the bare levels the strained film's.", "bare_work_function_eV": 3.08}, "fit": "5 cells of ScSe(100) on 2 of LaGa₂(10-12), with [031] along [1-210], in 74.1 Å² and 92 atoms; the film is strained by +0.4% and −0.7% in the plane and +0.3% along its normal", "values": {"work_of_separation_J_per_m2": 1.27, "shortest_distance_across_A": 2.85, "contact_potential_eV": -1.03}, "standard_errors": {}, "definitions": {"work_of_separation_J_per_m2": "The energy to part the interface into two relaxed slabs, with the film still strained.", "shortest_distance_across_A": "The shortest distance between an atom of the substrate and one of the film.", "contact_potential_eV": "The film's work function less the substrate's, on the bare faces that join."}, "search": ["the learned potential PET-MAD, with D3's dispersion, relaxed 32 placings of 2 pairs of endings, and has a work of separation of 1.19 J/m² for this one", "LaGa₂ ends, before relaxing and in one cell of its face, in Ga, Ga at 0.6 Å, La at 1.3 Å, Ga at 1.9 Å", "ScSe ends, before relaxing and in one cell of its face, in ScSe, ScSe at 2.7 Å"], "other_endings": ["in the same DFT with LaGa₂ ending in La, Ga at 0.6 Å, Ga at 1.3 Å, La at 1.9 Å, which ranks 0.22 J/m² behind: contact potential +0.44 eV and work of separation 1.04 J/m², with a bare work function of 2.64 eV for LaGa₂ and Se–La nearest across (its joined cell's furthest atom, of Sc, moved 0.40 Å)"], "bonding": "shortest distance across 2.85 Å (Sc–Ga, the film's atom first); contacts within 1.17 times their covalent radii and 0.7 Å of both atoms' shortest: Sc–Ga 13.5 per nm² at 2.85–3.20 Å, Se–La 2.7 per nm² at 3.10–3.55 Å, Sc–La 1.3 per nm² at 4.02 Å", "structure": {"cell_A": [[8.566, 0.0, 0.0], [0.0, 8.654, 0.0], [0.0, 0.0, 38.4]], "symbols": "La Ga Ga La Ga Ga La Ga Ga La Ga Ga La Ga Ga La Ga Ga La Ga Ga La Ga Ga La Ga Ga La Ga Ga La Ga Ga La Ga Ga La Ga Ga La Ga Ga Sc Se Sc Se Sc Se Sc Se Sc Se Sc Se Sc Se Sc Se Sc Se Sc Se Sc Se Sc Se Sc Se Sc Se Sc Se Sc Se Sc Se Sc Se Sc Se Sc Se Sc Se Sc Se Sc Se Sc Se Sc Se", "substrate_atoms": 42, "positions_from_the_learned_potential_A": [[2.13, 3.41, 6.54], [2.13, 0.07, 7.14], [8.56, 1.38, 7.34], [4.28, 6.8, 8.12], [4.28, 3.54, 8.73], [2.13, 4.65, 9.36], [2.14, 1.39, 10.12], [2.13, 6.81, 10.59], [8.56, 7.84, 11.28], [4.28, 4.59, 11.91], [4.28, 1.32, 12.54], [2.14, 2.38, 13.18], [2.14, 7.72, 13.8], [2.15, 4.6, 14.37], [8.57, 5.47, 15.3], [4.26, 2.28, 15.59], [4.28, 7.7, 16.57], [2.12, 0.26, 16.66], [2.15, 5.72, 17.74], [2.15, 2.22, 18.12], [0.06, 3.66, 18.37], [6.41, 3.41, 6.54], [6.42, 0.07, 7.14], [4.27, 1.38, 7.34], [8.56, 6.8, 8.12], [8.56, 3.54, 8.73], [6.42, 4.65, 9.36], [6.43, 1.39, 10.12], [6.42, 6.81, 10.59], [4.28, 7.84, 11.28], [8.57, 4.59, 11.91], [8.57, 1.32, 12.54], [6.42, 2.38, 13.18], [6.43, 7.74, 13.83], [6.42, 4.6, 14.35], [4.29, 5.57, 15.19], [8.56, 2.34, 15.57], [8.56, 7.71, 16.39], [6.43, 0.23, 16.87], [6.42, 5.67, 17.76], [6.45, 2.43, 17.99], [4.26, 3.59, 18.32], [7.49, 8.46, 31.51], [6.63, 5.86, 31.86], [6.63, 5.86, 29.08], [7.48, 8.45, 28.94], [7.48, 8.46, 26.29], [6.63, 5.87, 26.29], [6.62, 5.88, 23.54], [7.49, 8.46, 23.55], [0.02, 0.51, 18.89], [6.6, 5.88, 20.83], [0.63, 5.0, 31.51], [8.34, 2.4, 31.86], [8.34, 2.4, 29.08], [0.63, 4.99, 28.94], [0.63, 5.0, 26.29], [8.34, 2.41, 26.29], [8.34, 2.39, 23.63], [0.61, 5.0, 23.59], [0.54, 4.96, 20.92], [8.4, 2.31, 21.0], [4.06, 6.73, 31.51], [3.2, 4.13, 31.86], [3.2, 4.13, 29.08], [4.06, 6.72, 28.94], [4.06, 6.73, 26.29], [3.2, 4.14, 26.29], [3.18, 4.15, 23.58], [4.04, 6.74, 23.58], [4.09, 6.78, 20.93], [3.17, 4.21, 20.9], [5.77, 3.26, 31.51], [4.92, 0.67, 31.86], [4.91, 0.66, 29.08], [5.77, 3.26, 28.94], [5.77, 3.27, 26.29], [4.91, 0.68, 26.29], [4.94, 0.67, 23.55], [5.76, 3.28, 23.55], [5.87, 3.2, 20.77], [4.96, 0.64, 20.87], [2.35, 1.53, 31.51], [1.49, 7.59, 31.86], [1.49, 7.59, 29.08], [2.34, 1.53, 28.94], [2.34, 1.54, 26.29], [1.49, 7.6, 26.29], [1.47, 7.59, 23.5], [2.35, 1.53, 23.58], [2.47, 1.59, 20.87], [1.51, 7.58, 20.63]], "relaxed_positions_A": [[2.13, 3.41, 6.54], [2.13, 0.07, 7.14], [8.56, 1.38, 7.34], [4.28, 6.8, 8.12], [4.28, 3.54, 8.73], [2.13, 4.65, 9.36], [2.14, 1.39, 10.12], [2.13, 6.81, 10.59], [8.56, 7.84, 11.28], [4.28, 4.59, 11.91], [4.28, 1.32, 12.54], [2.14, 2.38, 13.18], [2.15, 7.72, 13.83], [2.15, 4.56, 14.42], [8.57, 5.48, 15.27], [4.27, 2.25, 15.63], [4.3, 7.68, 16.47], [2.13, 0.18, 16.78], [2.18, 5.62, 17.78], [2.15, 2.17, 18.17], [0.08, 3.6, 18.48], [6.41, 3.41, 6.54], [6.42, 0.07, 7.14], [4.27, 1.38, 7.34], [8.56, 6.8, 8.12], [8.56, 3.54, 8.73], [6.42, 4.65, 9.36], [6.43, 1.39, 10.12], [6.42, 6.81, 10.59], [4.28, 7.84, 11.28], [8.57, 4.59, 11.91], [8.57, 1.32, 12.54], [6.42, 2.38, 13.18], [6.42, 7.75, 13.87], [6.43, 4.55, 14.4], [4.29, 5.56, 15.17], [8.58, 2.29, 15.65], [8.56, 7.69, 16.4], [6.43, 0.14, 17.03], [6.43, 5.56, 17.78], [6.47, 2.37, 18.06], [4.29, 3.47, 18.42], [7.46, 8.44, 31.61], [6.6, 5.85, 31.97], [6.6, 5.84, 29.19], [7.46, 8.44, 29.05], [7.46, 8.45, 26.4], [6.6, 5.86, 26.4], [6.59, 5.87, 23.56], [7.48, 8.45, 23.66], [0.03, 0.44, 18.97], [6.58, 5.85, 20.86], [0.61, 4.98, 31.61], [8.32, 2.39, 31.97], [8.32, 2.38, 29.19], [0.6, 4.98, 29.05], [0.61, 4.99, 26.4], [8.32, 2.39, 26.4], [8.32, 2.4, 23.66], [0.59, 4.99, 23.7], [0.5, 4.94, 21.05], [8.35, 2.26, 21.05], [4.03, 6.71, 31.61], [3.18, 4.12, 31.97], [3.18, 4.11, 29.19], [4.03, 6.71, 29.05], [4.03, 6.72, 26.4], [3.18, 4.12, 26.4], [3.18, 4.15, 23.61], [4.03, 6.74, 23.71], [4.1, 6.8, 21.1], [3.13, 4.22, 20.94], [5.75, 3.25, 31.61], [4.89, 0.65, 31.97], [4.89, 0.65, 29.19], [5.74, 3.25, 29.05], [5.75, 3.26, 26.4], [4.89, 0.66, 26.4], [4.92, 0.66, 23.57], [5.74, 3.27, 23.67], [5.8, 3.17, 20.96], [4.93, 0.64, 20.9], [2.32, 1.52, 31.61], [1.46, 7.58, 31.97], [1.46, 7.58, 29.19], [2.32, 1.52, 29.05], [2.32, 1.53, 26.4], [1.46, 7.59, 26.4], [1.46, 7.56, 23.53], [2.33, 1.52, 23.68], [2.43, 1.57, 20.96], [1.51, 7.54, 20.7]], "largest_force_eV_per_A": 0.058}, "notes_on_the_results": {"warnings": ["The joined cell has rearranged, moving an atom of Sc in ScSe by 2.3 Å, and another search could end elsewhere.", "The crystals have begun to react or mix, and the values include that. These atoms have lost at least half of their shortest bonds to their own crystal, and are bonded to the other: 1 Sc of ScSe (from Se to Ga)."]}, "run_times": ["structure search with the learned potential PET-MAD and D3 (92 atoms): 142 s on 16 vCPUs (AMD EPYC).", "r²SCAN+rVV10 relaxation of a slab in our DFT code, 5 runs (42 to 92 atoms): 51 to 279 s each on 16 vCPUs (AMD EPYC, Intel Xeon).", "r²SCAN+rVV10 single point of a slab in our DFT code, 5 runs (42 to 92 atoms): 49 to 229 s each on 16 vCPUs (AMD EPYC)."]}